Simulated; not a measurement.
{"formula": "GeO2", "space_group": "P3_121", "property": "refractive index and optical absorption", "method": {"name": "r²SCAN by independent particles, moved to HSE06's gap, without excitons, local fields, phonons or spin–orbit coupling", "program": "dft", "known_error": "In our tests on 54 crystals with direct gaps over 1.2 eV, it missed the refractive index measured below the gap by 3% on average, while Abbe numbers were about a quarter too high, and absorption near the edge was often only half the measured."}, "notes": ["The remaining notes are on the crystal's structure and ground state.", "A real form can lie above another if it is made at high pressure or temperature. DFT can also misrank two forms, as r²SCAN puts rutile above anatase, and hcp Co above bcc.", "The gap in r²SCAN is typically 20 to 30% too narrow, by our tests."], "values": {"refractive_index_at_long_wavelengths": 1.68, "electronic_permittivity": 2.82, "refractive_index_at_589_nm": 1.7, "refractive_index_at_589_nm_by_polarisation": {"across c": 1.69, "along c": 1.71}, "birefringence_at_long_wavelengths": 0.018, "birefringence_at_589_nm": 0.018, "abbe_number": 51, "onset_of_direct_absorption_at_1_per_μm_eV": 5.81, "onset_above_band_gap_eV": 0.34, "onset_of_direct_absorption_at_10_per_μm_eV": 6.16, "direct_absorption_at_589_nm_per_μm": 0, "efficiency_of_an_ideal_solar_cell_0.5_μm_thick_by_direct_absorption_percent": 0.0}, "measured": ["The measured optical gap is about 5.8 eV, from a Tauc plot for direct transitions, at room temperature, by diffuse reflectance, on a polycrystal, taken here to be of the form with space group P3_121 (Karmakar et al., RSC Advances, 2026).", "The measured refractive index is 1.695, for visible light polarised in the basal plane, by polarising microscopy, on a single crystal (Finch and Clark, American Mineralogist, 1968).", "A measured optical gap includes the effect of vibrations, which usually narrow it, by as much as 1 eV in the widest gaps. The exciton's binding lowers it too, and only some calculations include that. It can lie above a calculated one where the gap is indirect or forbidden, or where it is read from a Tauc plot, which depends on the kind of transition that is assumed.", "An index that is measured with visible or near-infrared light lies above its long-wavelength limit, and the more so the nearer the light is to the gap.", "Measured on GeO2 (P42/mnm): electronic permittivity 4.1 (in the basal plane).", "Measured on GeO2 (P42/mnm): electronic permittivity 4.4 (along c).", "Measured: refractive index 1.735 (quartz).", "Measured: refractive index 1.697 (quartz type, single crystal, at 589 nm, in the basal plane).", "Measured: refractive index 1.735 (α-quartz type, along c).", "Measured: refractive index 1.735 (at 589 nm, along c, polarizing microscope).", "Measured: refractive index 1.708 (crystalline, 4-coordinated Ge, at 589 nm, mean over crystal directions if anisotropic).", "Measured: refractive index 1.695 (α-quartz type, in the basal plane).", "Measured: size of the birefringence 0.04 (hexagonal)."], "structure": {"cell": {"a": 4.988, "c": 5.675}, "sites": [["Ge", "3a", 0.451, 0, "1/3"], ["O", "6c", 0.093, 0.6968, 0.4232]], "relaxed_in": "r²SCAN", "starting_structure": "a measured one from the Crystallography Open Database"}, "ground_state": {"method": "r²SCAN", "program": "dft", "energy_above_hull_meV_per_atom": 58, "magnetic_order": "none"}, "notes_on_the_results": {"notes": ["Every transition is moved up by 1.25 eV, which makes the least direct gap 5.52 eV, as in HSE06. The band gap in HSE06 is 5.46 eV, and without phonons nothing is absorbed between the two.", "The transition across r²SCAN's least direct gap, at Γ, is weak: its Kane energy 2|p|²/m is 0.73 eV, as a mean over polarisations (1.1 across c and 0.00 along c). That is summed over the 2 transitions within about 0.03 eV of the lowest. The first transition at that point whose mean Kane energy is 1 eV or more lies 0.31 eV higher.", "Some polarisation reaches 1 per μm at 5.68 eV, and at 5.82 eV all of them do, a spread of 0.14 eV. By axis, it is first reached at 5.68 eV across c and 5.82 eV along c.", "Up to 13 eV, the mean ε₂, smoothed, has peaks of 2.2 at 8.0 eV, 2.1 at 8.9 eV and 3.6 at 12.2 eV.", "The onsets share the error of HSE06's gap. In our tests on crystals other than halides to which it gave 4 to 6 eV, HSE06 missed 14 measured band gaps by 0.4 eV on average, nearly always too narrow, and 28 edges of absorption by as much, either way.", "The remaining notes are on the crystal's structure and ground state.", "The crystal lies 58 meV per atom above another structure of this formula, one from the Materials Project in space group P4_2/mnm."]}, "run_times": {"this_property": ["HSE06 single point with band energies (9 atoms, 4×4×4 k-mesh, bands at 2 k-points): 19 s on 16 vCPUs (Intel Xeon).", "r²SCAN single point with independent-particle optics, 2 runs (9 atoms, 144 k-points): 9 s (1 k-point for the optics, 17 empty bands) and 5.9 min (28 empty bands) on 4 vCPUs (Intel Xeon).", "Together these used 29 vCPU-minutes."]}}